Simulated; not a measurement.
{"material": "Mn₅Si₃ on β-Ga₂O₃(100)", "family": "contacts to zinc oxide and gallium oxide", "design": {"semiconductor": "beta-Ga2O3", "face": "(100)", "contact": "Mn5Si3"}, "method": "Our DFT code. The contact is strained by up to 7% to fit the semiconductor's face, in up to eight orientations. For each, the learned potential PET-MAD searches where the two crystals end and how their outer atoms lie. Cells are ranked by its interface energy plus its energy for straining 1 nm of the contact. The lowest four, of those within 0.4 J/m² of the lowest, are relaxed in r²SCAN with PAW at 480 eV. Each alternates semiconductor and contact, with no vacuum and two interfaces, which are searched separately. Unless the face is polar, its barrier is the mean of the two. The electrostatic potential in the semiconductor's middle places the bulk's HSE06 band edges against r²SCAN's Fermi level, and the result is the mean over the cells. A cell's k-mesh is shifted to leave out the zone's centre and its other high-symmetry points, so that r²SCAN's narrow gap holds the Fermi level back less. VASP supplied the edges' small steps from the k-mesh to the true extrema, and the valence edge's rise by spin–orbit coupling.", "check_against_measurements": {"summary": "This method failed its comparison with measurements on such contacts. Against published electron barriers of 28 contacts on ZnO and β-Ga₂O₃, it was 0.57 eV off (root mean square), and 0.28 eV too low on average. The difference between two contacts was 0.75 eV off, which is worse than the 0.25 eV of predicting none, as it makes barriers vary with the metal far more than measured ones do. Compounds and interface energies are unchecked. That comparison came before the search was made to favour stoichiometric faces, and a rerun of most of its cases was still worse than predicting none. The calculated gaps of ZnO and β-Ga₂O₃ are only 2.50 and 4.19 eV, against a measured 3.35 (as quoted in Allen's thesis, University of Canterbury, 2008) and 4.88 (as quoted by Mock et al., Physical Review B 96, 245205, 2017), so hole barriers are probably too low. So these values are this method's, and aren't known to be a real contact's.", "properties": {}}, "no_result": "3 of its 3 cells gave no result, as their electrons didn't reach self-consistency, their distances or energies were impossible, or their runs were lost.", "run_times": ["structure search with the learned potential PET-MAD, 3 runs (246 to 259 atoms): 961 to 1,362 s each on 16 vCPUs (AMD EPYC)."]}